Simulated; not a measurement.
{"formula": "Ca2MgTaO6", "space_group": "P2_1/c", "property": "electric field gradients and quadrupole couplings", "method": {"name": "r²SCAN", "program": "dft", "known_error": "In our tests on 74 crystals, none a known magnet or with a U, 83 quadrupole couplings lay typically 10% from the measured ones, but small ones can be far off, and in four salts with nearly degenerate d orbitals Fe's Mössbauer splittings were mostly 1.6 to 3 times too large."}, "notes": ["The gradients are for atoms at rest. Vzz is the tensor's principal value of largest size. A coupling is the size of eQVzz/h, for the isotope's tabulated quadrupole moment Q (Stone, IAEA, INDC(NDS)-0833, 2021). A site's number counts its element's sites in the structure's order.", "Spin–orbit coupling is left out, which can move the gradients at and beside Ta. In our tests it moved some heavy elements' by next to nothing, and Bi's in Bi₂Se₃ by over half.", "The gradients are those of the magnetic state, whose order, uneven filling of the orbitals or slight distortion can give a site a gradient or an asymmetry that the structure's symmetry forbids. Where it makes a site's atoms differ, the largest is given. An NQR line leaves out the hyperfine field of that order, which would split it.", "The remaining notes are on the crystal's structure and ground state.", "r²SCAN can give a metal moments that are too large, or that the real one lacks, and can choose the wrong order."], "caution": "Some of these results are doubtful; see the notes after them.", "structure": {"cell": {"a": 5.457, "b": 5.648, "c": 9.403, "beta": 124.41}, "sites": [["Ca", "4e", 0.2273, 0.0546, 0.7449], ["Mg", "2a", 0, 0, 0], ["Ta", "2d", 0.5, 0, 0.5], ["O", "4e", 0.1626, 0.1997, 0.4522], ["O", "4e", 0.2493, 0.7154, 0.4467], ["O", "4e", 0.353, 0.0292, 0.2546]], "relaxed_in": "r²SCAN", "starting_structure": "a calculated one from the Alexandria database"}, "values": {"sites": {"Ca": {"Vzz_1e21_V_per_m2": -1.69, "asymmetry": 0.33, "isotope": "43Ca", "quadrupole_coupling_size_MHz": 1.67, "highest_NQR_line_MHz": 0.353}, "Mg": {"Vzz_1e21_V_per_m2": -0.33, "asymmetry": 0.87, "Vzz_axis": "at 46° to its shortest bond (to O)", "isotope": "25Mg", "quadrupole_coupling_size_MHz": 1.56, "highest_NQR_line_MHz": 0.423}, "Ta": {"Vzz_1e21_V_per_m2": -3.95, "asymmetry": 0.64, "isotope": "181Ta", "quadrupole_coupling_size_MHz": 303, "highest_NQR_line_MHz": 62.1}, "O1": {"Vzz_1e21_V_per_m2": 1.01, "asymmetry": 0.62, "isotope": "17O", "quadrupole_coupling_size_MHz": 0.623, "highest_NQR_line_MHz": 0.175}, "O2": {"Vzz_1e21_V_per_m2": 4.59, "asymmetry": 0.07, "isotope": "17O", "quadrupole_coupling_size_MHz": 2.84, "highest_NQR_line_MHz": 0.852}, "O3": {"Vzz_1e21_V_per_m2": 4.45, "asymmetry": 0.19, "isotope": "17O", "quadrupole_coupling_size_MHz": 2.76, "highest_NQR_line_MHz": 0.821}}}, "ground_state": {"method": "r²SCAN", "program": "dft", "energy_above_hull_meV_per_atom": 105, "magnetic_order": "ferromagnetic"}, "notes_on_the_results": {"notes": ["At Ca, Ta, O1, O2 and O3, a coarser mesh of k-points may change the gradient by up to a quarter, or by 0.04 × 10²¹ V/m² where it is small.", "Where the asymmetry is near 1, Vzz's sign and axis say little.", "The remaining notes are on the crystal's structure and ground state.", "The crystal's carriers and moments are those of holes in its anions' p bands. A functional without exact exchange spreads such holes too far, and so can a hybrid on the same symmetric structure. A real crystal would probably trap them, on single anions or in bonds between two, and not be a magnetic metal."]}, "run_times": {"this_property": ["r²SCAN single point with electric field gradients, 2 runs (20 atoms, spin-polarised): 44 s (378 k-points) and 78 s (768 k-points) on 16 vCPUs (AMD EPYC)."]}}